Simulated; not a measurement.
{"formula": "Zr4IrAl", "space_group": "I422", "property": "Bader charges", "method": {"name": "r²SCAN, with Bader's analysis of the density", "program": "our DFT code", "known_error": "In our tests on over 100 crystals, our DFT code's and VASP's mean charges of an element differed by 0.01 e in the median, and by about 0.3 e at most, in perchlorates, where our DFT code's match a calculation with all the electrons."}, "notes": ["A Bader charge is not an oxidation state: in a salt it's usually smaller, and in an alloy it also counts how the atoms share the space.", "Our own script averages the atoms' charges, and gives any maximum of the density on a bond between two like atoms of a non-metal or metalloid to those atoms.", "Electrons between the atoms, as in an electride, count as an atom's unless the density has a maximum there.", "The values leave out spin–orbit coupling."], "values": {"mean_charges_e": {"Zr": 0.83, "Ir": -2.84, "Al": -0.48}, "mean_basin_volumes_Å3": {"Zr": 18.9, "Ir": 28.8, "Al": 17.5}}, "structure": {"cell": {"a": 6.737, "c": 5.363}, "sites": [["Zr", "8j", 0.1598, 0.6598, 0.25], ["Ir", "2a", 0, 0, 0], ["Al", "2b", 0, 0, 0.5]], "relaxed_in": "r²SCAN", "starting_structure": "a calculated one from the Alexandria database"}, "ground_state": {"method": "r²SCAN", "program": "our DFT code", "energy_above_hull_meV_per_atom": 61, "magnetic_order": "none"}, "run_times": {"this_property": ["Our DFT code, r²SCAN single point with Bader charges (6 atoms, 9×9×9 k-mesh): 17 s on 4 vCPUs (AMD EPYC)."]}}